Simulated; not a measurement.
{"property": "core-level binding energies and their shifts (XPS)", "surface": "TiN(111), with a full layer of NH in the places of the next N", "species": "CO2 (carbon dioxide), after a reaction on the surface. It has become CHNO2 (with NH from the slab, bonded to the surface's Ti). Within the slab 3 Ti–N bonds opened.", "structure_from": "r²SCAN+rVV10 in our DFT code relaxed it, after a search with a learned potential. That search was for the whole adsorbate and met this product on the way, so other products may lie lower, and the barrier to it wasn't calculated. In that functional it lies at -0.45 eV from the clean slab and the free adsorbate.", "series": ["Core levels of the products of the adsorption of oxidants on TiN(111), with a full layer of NH in the places of the next N, changing the oxidant", "Core levels of the products of the adsorption of CO2 on NHx-ended nitrides, changing the nitride", "Core levels of the products of the adsorption of CO2 on TiN(111), changing how the surface is ended"], "slab": "The slab was cut from the bulk crystal, with 7 atomic layers, of which 4 are Ti. The lowest 3 are held at the bulk's places. A held layer of O covers its back. Here its cell has 48 Ti, 48 N, 12 H, 14 O and C in all, on 0.93 nm², which makes 1.08 of the added species per nm². The full, ordered layer is an idealised ending.", "definition": "A binding energy is the energy that takes one electron out of that atom's core shell, with the other electrons relaxed and the nuclei held, as in the main line of an X-ray photoelectron spectrum (XPS). It counts from the Fermi level. For a shift from a gas, the clean face's work function is added. A shift is this line less the other, so that a positive one is a higher binding energy. Its initial-state part is the change in the depth of the shell's Kohn–Sham level without a hole, and its final-state part is the rest, which is negative where the hole is better screened. Satellites, multiplets and vibrations are left out.", "method": "Plane-wave PAW DFT in VASP 6.6.1, in r²SCAN, RPBE and PBEsol, all on that one structure, with a cutoff of 450 eV, real-space projectors, Gaussian smearing of 0.15 eV, a shifted 3×3 mesh, and the Coulomb kernel cut off across the vacuum. The PAW files are Ti_sv, N_GW, H, O and C. Each energy is the difference of two self-consistent total energies, with and without the hole (ΔSCF). The hole is spherical and has no spin, and the rest of the core is frozen. The runs have no spin. The electron goes to the Fermi level. Our own classical correction, for a charge and its mirror image with the calculated dipole, takes out the repulsion of the hole's periodic images. Charges are Bader's, from critic2, and count the hole's own. They're only a rough guide to a shift, since a hole makes its atom's basin swell, and the border between two atoms of one element moves easily. So a species' gain of Bader electrons overstates what the hole draws from the slab, most of all where its atom is bonded to the surface. A bond here is a distance within about 0.4 Å of the sum of two covalent radii.", "scale": "The calculation gives only differences, so each functional is made to match one measured line of each element, which no shift depends on: O 1s at 539.9 eV in H2O gas (as given by Ozaki et al., 2016); C 1s at 290.84 eV in CH4 gas (as given by Wang and Chong, 2025); Ti 2p3/2 at 453.8 eV from the Fermi level in titanium (as given by the X-Ray Data Booklet); N 1s at 405.52 eV in NH3 gas (as given by Jana and Herbert, 2023).", "known_errors": "Our lab check was on faces of metals, clean and with atoms or small molecules. r²SCAN missed 19 measured shifts of the substrate's own top atoms by 0.07 eV on average, or 20% of their mean size (RPBE by 0.06 eV and PBEsol by 0.06 eV), and by 0.1 at most, and had the right sign in 15 of the 15 of 0.2 eV or more. It missed 34 binding energies by 0.20 eV on average, or 0.05% (RPBE by 0.26 eV and PBEsol by 0.27 eV), and by 0.7 at most. In a change of those from one species or surface to another it missed by 0.29 eV, or 23% of the changes' mean size. That met our own marks. It had no case like this one, with such a species on this sort of substrate, so these values' errors may be larger. The scale of Ti is set in a metallic crystal, and carries over to other materials less well. On such scales r²SCAN's binding energies of gases were off from measurements by -0.1 to +0.1 eV for Sn, -1.2 to -0.3 eV for Ti, -1.1 to -0.3 eV for Cr, +0.3 to +0.4 eV for Fe and +0.2 to +0.9 eV for Co (at most 0.3%), and no other element was tested. A distance between such a line and another element's has that error too, and shifts between like compounds should be surer. On the molecules by which we chose the PAW files, r²SCAN's shifts differed on average from those of all-electron PySCF, whose whole core relaxes, by 0.03 eV for O (2%; 8 molecules; 0.05 eV in the final-state part alone), 0.05 eV for C (1%; 10 molecules; 0.03 eV in the final-state part alone), 0.09 eV for Ti (3%; 3 molecules; 0.10 eV in the final-state part alone) and 0.04 eV for N (1%; 8 molecules; 0.02 eV in the final-state part alone). In tests on Al, Cu or Ru, a line moved by 0.02 eV on average and 0.07 at most with the holes twice as far apart, at the same coverage (6 holes, in PBEsol); by 0.01 eV on average and 0.02 at most with a finer k-mesh (6 holes, in PBEsol); by 0.04 eV on average and 0.14 at most with a cutoff of 600 eV and exact projectors (6 holes, in r²SCAN). At the top of a tall species the holes' distance moved one by 0.11 eV. No thicker slab of a metal was tested. No shift of a surface species from a free molecule was checked against measurements, and such a one also has the error of the face's vacuum level. The lines are for this coverage, and include the field of the species in the other cells. In three PBEsol tests outside metals, a quarter of the coverage moved a line by 0.14 to 0.37 eV, or 14 to 27% of the species' change to the vacuum level. A line also depends on its structure: bonds 0.02 Å shorter moved one molecule's Hf 4f by 0.22 eV.", "substrate": {"about": "Its own lines are of a hole in a supercell of 128 atoms of the bulk crystal, at the slab's calculated lattice. The scales' crystals have lattices of their own, so even a pure metal's line can differ a little from the one that sets its scale.", "binding_energy_eV": {"Ti 2p3/2": {"r²SCAN": 454.73, "RPBE": 454.75, "PBEsol": 454.76}, "N 1s": {"r²SCAN": 397.22, "RPBE": 397.22, "PBEsol": 397.43}}, "clean_face's_work_function_eV": {"r²SCAN": 2.43, "RPBE": 2.39, "PBEsol": 2.54}, "work_function_with_the_species_in_r²SCAN_eV": 3.79}, "lines": [{"line": "O 1s", "atom": "O1", "which_is": "O in CO2, bonded to C, and to 3 Ti of the surface", "atoms_like_it_with_itself": 1, "bond_lengths_ang": {"C": [1.48], "surface Ti": [2.13, 2.13, 2.13]}, "height_over_the_clean_face's_outermost_heavy_atom_ang": 0.0, "binding_energy_eV": {"r²SCAN": 531.64, "RPBE": 531.46, "PBEsol": 531.68}, "shifts": [{"from": "free CO2's O bonded to C", "eV": {"r²SCAN": -7.36, "RPBE": -7.41, "PBEsol": -7.2}, "initial-state_part_in_r²SCAN_eV": -3.01, "final-state_part_in_r²SCAN_eV": -4.35}], "in_r²SCAN": {"bader_charge_without_and_with_the_hole_e": [-1.23, -0.77], "species'_gain_of_bader_electrons_with_the_hole": 0.51, "correction_for_the_hole's_images_already_included_eV": -0.02}}, {"line": "C 1s", "atom": "C2", "which_is": "C in CO2, bonded to 2 O, and to N of the surface", "atoms_like_it_with_itself": 1, "bond_lengths_ang": {"O": [1.23, 1.48], "surface N": [1.3]}, "height_over_the_clean_face's_outermost_heavy_atom_ang": 1.5, "binding_energy_eV": {"r²SCAN": 288.03, "RPBE": 287.68, "PBEsol": 287.84}, "shifts": [{"from": "free CO2's C bonded to 2 O", "eV": {"r²SCAN": -7.17, "RPBE": -7.09, "PBEsol": -7.0}, "initial-state_part_in_r²SCAN_eV": -3.24, "final-state_part_in_r²SCAN_eV": -3.93}], "in_r²SCAN": {"bader_charge_without_and_with_the_hole_e": [1.96, 0.57], "species'_gain_of_bader_electrons_with_the_hole": 1.37, "correction_for_the_hole's_images_already_included_eV": -0.04}}, {"line": "O 1s", "atom": "O3", "which_is": "O in CO2, bonded to C", "atoms_like_it_with_itself": 1, "bond_lengths_ang": {"C": [1.23]}, "hydrogen_bonds": ["accepted from N, 2.14 Å from the H", "accepted from N, 2.00 Å from the H"], "height_over_the_clean_face's_outermost_heavy_atom_ang": 2.0, "binding_energy_eV": {"r²SCAN": 530.94, "RPBE": 530.81, "PBEsol": 530.97}, "shifts": [{"from": "free CO2's O bonded to C", "eV": {"r²SCAN": -8.06, "RPBE": -8.06, "PBEsol": -7.92}, "initial-state_part_in_r²SCAN_eV": -4.76, "final-state_part_in_r²SCAN_eV": -3.3}], "in_r²SCAN": {"bader_charge_without_and_with_the_hole_e": [-1.25, -0.73], "species'_gain_of_bader_electrons_with_the_hole": 0.52, "correction_for_the_hole's_images_already_included_eV": -0.11}}, {"line": "Ti 2p3/2", "atom": "Ti4", "which_is": "surface Ti bonded to 5 N, and to O of the species", "atoms_like_it_with_itself": 3, "bond_lengths_ang": {"N": [2.02, 2.03, 2.05, 2.11, 2.11], "species O": [2.13]}, "height_over_the_clean_face's_outermost_heavy_atom_ang": -1.1, "binding_energy_eV": {"r²SCAN": 454.88, "RPBE": 454.84, "PBEsol": 454.83}, "shifts": [{"from": "the substrate's own line", "eV": {"r²SCAN": 0.15, "RPBE": 0.09, "PBEsol": 0.07}, "initial-state_part_in_r²SCAN_eV": 0.07, "final-state_part_in_r²SCAN_eV": 0.08}], "in_r²SCAN": {"bader_charge_without_and_with_the_hole_e": [1.93, 1.56], "correction_for_the_hole's_images_already_included_eV": 0.0}}, {"line": "N 1s", "atom": "N5", "which_is": "surface N bonded to H, and to C of the species", "atoms_like_it_with_itself": 1, "bond_lengths_ang": {"H": [1.02], "species C": [1.3]}, "hydrogen_bonds": ["accepted from N, 1.92 Å from the H", "accepted from N, 2.10 Å from the H"], "height_over_the_clean_face's_outermost_heavy_atom_ang": 2.0, "doubt": "With a hole in every cell the work function is under 2 eV, so the species probably draws too many electrons. In one such test, putting the holes twice as far apart cut those by 30%, and the line by 0.11 eV.", "binding_energy_eV": {"r²SCAN": 397.64, "RPBE": 397.53, "PBEsol": 397.68}, "shifts": [{"from": "the substrate's own line", "eV": {"r²SCAN": 0.42, "RPBE": 0.31, "PBEsol": 0.24}, "initial-state_part_in_r²SCAN_eV": -1.51, "final-state_part_in_r²SCAN_eV": 1.93}], "in_r²SCAN": {"bader_charge_without_and_with_the_hole_e": [-1.36, -1.23], "correction_for_the_hole's_images_already_included_eV": -0.12}}], "agreement_of_the_functionals": {"shifts_whose_sign_they_agree_on": 4, "shifts_whose_sign_they_disagree_on": 0, "other_shifts_within_0.1_eV_of_zero_in_one_or_more": 1, "their_mean_span": "0.16 eV, or 3% of the shifts' mean size"}, "clean_face's_top_atoms'_binding_energies_in_r²SCAN_eV": ["N bonded to H and 3 Ti, 0.0 Å deep: 396.56", "Ti bonded to 6 N, 1.1 Å deep: 454.92", "N bonded to 6 Ti, 2.3 Å deep: 397.12", "Ti bonded to 6 N, 3.5 Å deep: 454.71"], "structure": {"about": "In Å, with z along the outward normal. The atoms with lines are numbered, and the rest of the species and the slab's nearest atoms follow.", "cell_ang": [[10.347, 0.0, 0.0], [-5.174, 8.961, 0.0], [0.0, 0.0, 23.0]], "atoms": ["O1 0.00 0.00 0.00", "C2 -0.01 0.03 1.48", "O3 -0.65 0.97 1.97", "Ti4 -1.77 0.01 -1.18", "N5 0.68 -0.95 1.98", "H 0.64 -0.86 2.99", "H 2.18 -1.39 0.88", "H -2.28 1.42 0.90", "N -2.58 1.50 -0.07", "N -2.57 -1.47 -0.05", "N -3.45 0.01 -2.35", "H 0.12 -2.66 0.90", "N -0.86 1.50 -2.37", "N -0.87 -1.48 -2.37", "Ti 0.88 -1.52 -1.20", "Ti 0.88 1.55 -1.17", "H -0.09 2.74 0.92", "H -2.54 -1.42 0.96", "N 2.57 -1.48 -0.08", "N 1.72 0.01 -2.37", "N -0.01 2.98 -0.07", "H 2.50 1.46 0.96", "Ti -2.59 1.50 -3.58", "Ti -2.58 -1.49 -3.58", "Ti -4.29 1.51 -1.08", "Ti -4.30 -1.49 -1.12", "N 2.56 1.49 -0.06", "N 0.00 -2.96 -0.07", "Ti 0.00 0.01 -3.60"]}, "run_times": ["the ground state of a slab in VASP, in PBEsol and then RPBE and then r²SCAN (123 atoms): 2,805 s on 16 vCPUs (AMD EPYC).", "a core hole of a slab in VASP, in PBEsol and then RPBE and then r²SCAN, 5 runs (123 atoms): 1,991 to 4,652 s each on 16 vCPUs (AMD EPYC, Intel Xeon)."]}